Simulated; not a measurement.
{"formula": "SrCaMg4Pt2", "space_group": "Amm2", "property": "relaxed structure and formation energy", "method": {"name": "r²SCAN", "program": "our DFT code", "known_error": "On alloys and other crystals with few anions or none in our tests, it missed measured formation enthalpies by 0.05 eV per atom and volumes by 1.5% on average. Its competing phases and elements may have used one too. Put on one zero, their energies agreed within 0.13 meV per atom in nine of ten, but about one magnetic run in fifty ended in another state."}, "notes": ["A learned potential took the relaxation's first steps, and DFT finished it. No distortion of lower symmetry was looked for, except any that an order of spins or orbitals brings, so the crystal may be unstable against one.", "The values with spin–orbit coupling rest on a further run, with no atom moved. All the others leave it out. In our tests on six compounds, our DFT code and VASP differed by 0.01 eV per atom on average in the coupling's effect on the formation energy.", "The hull is built from a list of measured and predicted phases of these elements, in the same method. Most of those were relaxed by a learned potential and then loosely by DFT, which in a few left the potential's cell as it was.", "In our tests the cohesive energies of 22 transition metals missed by 0.4 eV per atom on average, and a compound carries its elements' errors in proportion.", "The states at the Fermi level are averaged over about 0.1 eV.", "A label such as Mg1 counts that element's sites, in the structure's order.", "The formation energy is relative to fcc Sr (ferromagnetic in r²SCAN, unlike the real metal; the moments lower that metal by about 8 meV per Sr atom), fcc Ca, hcp Mg and fcc Pt.", "Our list of phases has no other structure of this formula, so none was compared."], "values": {"formation_energy_eV_per_atom": -0.653, "energy_above_hull_meV_per_atom": 10, "cohesive_energy_eV_per_atom": 3.41, "band_gap_eV": 0.0, "states_at_fermi_level_per_eV_per_atom": 0.56, "unenhanced_sommerfeld_coefficient_mJ_per_K2_per_mol_of_atoms": 1.32, "density_g_per_cm3": 5.37, "volume_Å3_per_atom": 23.78, "magnetic_order": "none", "formation_energy_with_spin_orbit_eV_per_atom": -0.632, "band_gap_with_spin_orbit_eV": 0.0, "states_at_fermi_level_with_spin_orbit_per_eV_per_atom": 0.53, "dimensions_of_bonding": 3, "is_polar": true, "nearest_neighbours_Å": {"Mg–Pt": 2.72, "Sr–Pt": 3.11, "Ca–Pt": 3.13}, "neighbours": {"Sr": "3 Pt (1 at 3.11 and 2 at 3.19 Å) and 10 Mg (2 at 3.46, 4 at 3.54 and 4 at 3.58 Å)", "Ca": "3 Pt (1 at 3.13 and 2 at 3.18 Å) and 10 Mg (2 at 3.42, 4 at 3.49 and 4 at 3.56 Å)", "Mg1": "3 Pt (1 at 2.73 and 2 at 2.75 Å), 3 Mg (2 at 3.01 and 1 at 3.14 Å), 3 Sr (1 at 3.46 and 2 at 3.58 Å) and 2 Ca at 3.49 Å", "Mg2": "3 Pt (2 at 2.72 and 1 at 2.79 Å), 3 Mg at 3.01 Å, 3 Ca (1 at 3.42 and 2 at 3.56 Å) and 2 Sr at 3.54 Å", "Pt1": "6 Mg (4 at 2.75 and 2 at 2.79 Å) and 3 Sr (1 at 3.11 and 2 at 3.19 Å)", "Pt2": "6 Mg (4 at 2.72 and 2 at 2.73 Å) and 3 Ca (1 at 3.13 and 2 at 3.18 Å)"}, "lowest_mixture_of_other_formulas": [{"formula": "CaMg2Pt", "space_group": "Pnma", "share_of_atoms": 0.5, "formation_energy_eV_per_atom": -0.683, "structure_is_by_analogy": true}, {"formula": "SrMg2Pt", "space_group": "Cmcm", "share_of_atoms": 0.5, "formation_energy_eV_per_atom": -0.644, "structure_is_by_analogy": true}], "energy_above_that_mixture_meV_per_atom": 10}, "structure": {"cell": {"a": 8.092, "b": 4.294, "c": 10.95}, "sites": [["Sr", "2a", 0, 0, 0], ["Ca", "2b", 0.5, 0, 0.109], ["Mg", "4c", 0.1937, 0, 0.7184], ["Mg", "4c", 0.3138, 0, 0.3896], ["Pt", "2a", 0, 0, 0.2842], ["Pt", "2b", 0.5, 0, 0.8234]], "relaxed_in": "r²SCAN", "before_relaxation": {"source": "a calculated one from the Open Quantum Materials Database", "space_group": "Amm2", "cell": {"a": 8.149, "b": 4.298, "c": 10.779}, "sites": [["Sr", "2a", 0, 0, 0], ["Ca", "2b", 0.5, 0, 0.1119], ["Mg", "4c", 0.1949, 0, 0.7168], ["Mg", "4c", 0.3118, 0, 0.395], ["Pt", "2a", 0, 0, 0.2859], ["Pt", "2b", 0.5, 0, 0.8258]]}}, "notes_on_the_results": {"notes": ["The relaxed crystal is itself among the listed phases, one from OQMD.", "No moments survive from a start with parallel spins."]}, "run_times": {"relaxation_and_ground_state": ["The learned potential PET-MAD, first guess at the structure, which DFT may not use (8 atoms): 13 s on 4 vCPUs (AMD EPYC).", "Our DFT code, r²SCAN single point, 4 runs (8 atoms): from 13 s (240 k-points, light settings) to 30 s (72 k-points, spin-polarised) on 4 vCPUs (AMD EPYC), summing to 99 s.", "Our DFT code, r²SCAN relaxation (8 atoms, 240 k-points, 5 steps): 16 s on 16 vCPUs (AMD EPYC).", "Our DFT code, r²SCAN single point with band energies (8 atoms, 240 k-points, bands at 193 k-points): 18 s on 16 vCPUs (AMD EPYC).", "Our DFT code, r²SCAN single point with density of states (8 atoms, 108 k-points, 864-point k-mesh for the density of states): 34 s on 4 vCPUs (AMD EPYC).", "Our DFT code, r²SCAN+SOC single point with density of states (8 atoms, 108 k-points, 864-point k-mesh for the density of states): 40 s on 16 vCPUs (AMD EPYC).", "Together these used 29 vCPU-minutes."]}}